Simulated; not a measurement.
{"formula": "MgCd2Se2S", "space_group": "Cmc2_1", "property": "point defect", "of": {"defect": "In on Cd's site"}, "method": {"name": "DD-RSH-CAM supercell at one k-point, with the atoms held where r²SCAN+rVV10 left them after a search in PBEsol, and corrected for its size", "program": "VASP 6.6.1, with our DFT code for the band gap and the permittivities, and pydefect 0.10.1 for the correction", "known_error": "Seventeen donors' levels were 0.19 eV from measured ones on average, but the six deeper than 0.1 eV were 0.4 off and the worst 1.7."}, "notes": ["Charges from +1 to −1 were calculated, in a supercell of 48 atoms whose images lie 10.0 Å apart. There, at one mean-value k-point, away from Γ, VASP relaxed twelve defect structures with PBEsol, and then, with r²SCAN+rVV10, the best at each charge that the defect held. A relaxation stops, often at its first step in the second functional, once it is predicted to gain under 4 meV more in the first or 8 meV in the second, and that gain is counted. One that runs out of steps may have up to 50 meV left. The size correction (after Kumagai and Oba) uses a static permittivity of 8.1 to 8.7 by axis.", "VASP then ran DD-RSH-CAM on four of the defect's structures and on the perfect cell, with the atoms held. Those are the states that were stable in r²SCAN or might become so, and the hybrid hasn't tested any other charge. The valence-band top is the perfect cell's highest level, moved by r²SCAN's step from its k-point to the true top, and the gap of 3.1 eV is DD-RSH-CAM's by our DFT code. DD-RSH-CAM's share of exact exchange falls from 100% at short range to 19% at long range, which is the inverse of the crystal's electronic permittivity, and is half way between at 0.4 Å.", "Only the nearest neighbours are listed, so longer bonds may be left out.", "A shallow level's depth isn't the hybrid's own, since the model takes its mass and permittivity from the study in r²SCAN.", "The remaining notes are on the crystal's structure and ground state.", "The gap in r²SCAN+rVV10 is typically 20 to 30% too narrow, by our tests."], "values": {"host_band_gap_eV": 3.13, "stable_charges": [1, 0], "further_charges_may_be_stable": true, "transition_levels": [{"charges": "+1/0", "above_valence_band_eV": 3.1, "below_conduction_band_eV": 0.04, "kind": "shallow donor"}]}, "structure": {"cell": {"a": 12.679, "b": 7.286, "c": 6.844}, "sites": [["Mg", "4a", 0, 0.153, 0], ["Cd", "8b", 0.1608, 0.3266, 0.4818], ["Se", "8b", 0.1607, 0.327, 0.869], ["S", "4a", 0, 0.1538, 0.3571]], "relaxed_in": "r²SCAN+rVV10", "starting_structure": "a calculated one from the Alexandria database"}, "ground_state": {"method": "r²SCAN+rVV10", "program": "our DFT code", "energy_above_hull_meV_per_atom": 42, "magnetic_order": "none"}, "notes_on_the_results": {"notes": ["As the Fermi level rises through the gap, the defect's charge goes from +1 to 0. (+1/0) is shallow: no deeper state of its electron was found, and a hydrogen-like model with a calculated band mass of 0.18 free-electron masses binds it by roughly 0.036 eV. No negative state was found to be stable in the gap (but no starting structure put a second electron into the first one's distortion).", "Counting from the valence-band top, the study from r²SCAN+rVV10's energies, in HSE06's gap of 2.5 eV, has (+1/0) at 2.31 eV. That puts (+1/0) 0.15 eV below HSE06's conduction-band bottom. That study's energy at a charge of 0 isn't plain r²SCAN's, whose self-interaction tends to spread a carrier. The trapped electron's energy is taken from its orbital, as calculated in the same structure without that carrier. Not all of that study's levels are settled.", "At a charge of +1, it has 1 S at 2.49 Å and 3 Se at 2.58 Å, where Cd had 1 S at 2.54 Å and 3 Se at 2.64 Å."]}, "run_times": {"this_property": ["Our DFT code, r²SCAN DFPT permittivity and Born charges with their ground state (12 atoms, 60 k-points, 5×5×5 k-mesh for the density and further k-points of its own for the field's response): 70 s on 16 vCPUs (AMD EPYC).", "Our DFT code, RPA@r²SCAN dielectric matrix at one q-point with its ground state (12 atoms, 4 k-points, 1,319 empty bands, 150 eV screening cutoff): 55 s on 16 vCPUs (AMD EPYC).", "Our DFT code, DD-RSH-CAM single point (12 atoms, 36 k-points): 1.8 min on 16 vCPUs (AMD EPYC).", "Our DFT code, DD-RSH-CAM's screened stand-in single point with band energies (12 atoms, 36 k-points, bands at 1 k-point): 1.8 min on 16 vCPUs (AMD EPYC).", "Our DFT code, r²SCAN single point, 2 runs (12 atoms): 14 s (36 k-points) and 30 s (120 k-points) on 4 vCPUs (AMD EPYC).", "Our DFT code, r²SCAN single point with band energies, 2 runs (12 atoms, 36 k-points): 13 s (bands at 4 k-points) and 38 s (bands at 55 k-points) on 4 vCPUs (AMD EPYC).", "Our DFT code, HSE06 single point with band energies (12 atoms, 36 k-points, bands at 1 k-point): 86 s on 16 vCPUs (AMD EPYC).", "Our DFT code, r²SCAN single point with band energies (12 atoms, 64 k-points, bands at 4 k-points): 12 s on 4 vCPUs (AMD EPYC 9R45).", "Our DFT code, r²SCAN DFPT Γ-point phonons, permittivity and Born charges with their ground state (12 atoms, 60 k-points, 5×5×5 k-mesh for the density and further k-points of its own for the field's response): 7.2 min on 4 vCPUs (Intel Xeon 6975P-C).", "pydefect, finite-size charge corrections, 19 runs: 2 to 5 s each on 4 vCPUs, summing to 49 s.", "Its runs, timed or not, include those on the perfect crystal, and the semilocal search for the defect's structures."]}}